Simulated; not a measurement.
{"formula": "Sc4Zn3In", "space_group": "R-3m", "property": "magnetic ground state among collinear orders", "method": {"name": "r²SCAN", "program": "dft", "known_error": "On metals with no moment on V to Ni or in an f shell in our tests, it told rightly whether a magnet has a net moment or is an antiferromagnet in 4 of 7, gave moments to 7 of 18 that have no magnetic order, and made weak magnets' moments several times too large. Its competing phases and elements may have used any of our builds. Put on one zero, their energies agreed within 0.13 meV per atom in nine of ten, but about one magnetic run in fifty ended in another state."}, "structure": {"cell": {"a": 4.791, "c": 23.503}, "sites": [["Sc", "6c", 0, 0, 0.12], ["Sc", "6c", 0, 0, 0.3704], ["Zn", "3a", 0, 0, 0], ["Zn", "6c", 0, 0, 0.2496], ["In", "3b", 0, 0, 0.5]], "relaxed_in": "r²SCAN", "starting_structure": "a calculated one from the Alexandria database"}, "values": {"magnetic_order": "none", "kind_of_order_is_decided_in_this_method": true, "net_moment_μB_per_formula_unit": 0.0}, "ground_state": {"method": "r²SCAN", "program": "dft", "energy_above_hull_meV_per_atom": 9}, "notes_on_the_results": {"notes": ["No lower state came from starting with parallel or opposed spins."]}}